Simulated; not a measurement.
{"formula": "FeTaO4", "space_group": "Pna2_1", "property": "magnetic ground state among collinear orders", "method": {"name": "r²SCAN+U (U = 2.5 eV on Fe)", "program": "dft", "known_error": "On oxides and halides with a U in our tests, it told rightly whether a magnet has a net moment or is an antiferromagnet in 158 of 184, missed measured ordered moments by 0.3 μB on average, and gave an order to 10 of 11 that really have none. Its competing phases and elements may have used any of our builds. Put on one zero, their energies agreed within 0.13 meV per atom in nine of ten, but about one magnetic run in fifty ended in another state."}, "notes": ["The moments are spins alone, and a site's is that within a sphere whose radius is about 0.4 of its atom's shortest bond.", "A label such as O1 counts that element's sites, in the structure's order.", "The values with spin–orbit coupling rest on a further run, with no atom moved and the spins started along c. All the others leave it out.", "In our tests on oxides, the gap in r²SCAN with a U missed measured ones by 0.5 eV on average, and was about as often too wide as too narrow."], "caution": "Some of these results are doubtful; see the notes after them.", "structure": {"cell": {"a": 5.614, "b": 9.306, "c": 5.03}, "sites": [["Fe", "4a", 0.0749, 0.1212, 0], ["Ta", "4a", 0.087, 0.6272, 0.0189], ["O", "4a", 0.1285, 0.24, 0.342], ["O", "4a", 0.1303, 0.5094, 0.6776], ["O", "4a", 0.1383, 0.739, 0.3328], ["O", "4a", 0.1373, 0.0128, 0.6689]], "relaxed_in": "r²SCAN+U (U = 2.5 eV on Fe)", "starting_structure": "a calculated one from the Alexandria database"}, "values": {"magnetic_order": "antiferromagnetic", "kind_of_order_is_decided_in_this_method": true, "net_moment_μB_per_formula_unit": 0.0, "site_moments_μB": {"Fe": [3.92, -3.92], "O1": [0.07, -0.07], "O2": [0.05, -0.05]}, "with_spin_orbit": {"sizes_of_spin_moments_μB": {"Fe": 3.92}}, "without_it_on_the_same_k_points": {"sizes_of_spin_moments_μB": {"Fe": 3.92}}, "list_of_orders": [{"order": "the ground state's order (spins opposed in all of the Fe–Fe pairs at 3.50 Å, all at 3.69 Å and none at 5.04 Å)", "energy_meV_per_magnetic_atom": -100}, {"order": "spins opposed in all of the Fe–Fe pairs at 3.50 Å, half at 3.69 Å and none at 5.04 Å", "energy_meV_per_magnetic_atom": -88}, {"order": "spins opposed in all of the Fe–Fe pairs at 3.50 Å, none at 3.69 Å and none at 5.04 Å", "energy_meV_per_magnetic_atom": -77}, {"order": "spins opposed in half of the Fe–Fe pairs at 3.50 Å, all at 3.69 Å and all at 5.04 Å", "energy_meV_per_magnetic_atom": -70}, {"order": "parallel spins", "energy_meV_per_magnetic_atom": 0}]}, "ground_state": {"method": "r²SCAN+U", "program": "dft", "energy_above_hull_meV_per_atom": 16}, "notes_on_the_results": {"notes": ["By their coarse meshes of k-points, the list's energies can be several meV off.", "The crystal lies 16 meV per atom above another structure of this formula, one from the Materials Project in space group P2/c.", "Spins are opposed in all of the Fe–Fe pairs at 3.48 Å and in all at 3.69 Å. The spins form alternating (010) layers, 2.4 Å apart.", "This is the lowest state found from 13 collinear starts. The list's distances and energies, per Fe, are from rougher runs with fewer k-points, on the structure relaxed from parallel spins. With the two compared states relaxed and with the full k-points, this state lies 108 meV per Fe below parallel spins. The list leaves out further states, from −59 up."]}}